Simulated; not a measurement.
{"formula": "KGeH3", "space_group": "P2_1/m", "property": "point defect", "of": {"defect": "Al on Ge's site"}, "method": {"name": "r²SCAN supercell at one k-point, searched from several starting structures in PBEsol, corrected for its size, and set against HSE06's band edges", "program": "VASP 6.6.1, with our DFT code for the band edges and the permittivity, and pydefect 0.10.1 for the correction"}, "notes": ["Charges from +1 to −1 were calculated, in a supercell of 60 atoms whose images lie 10.7 Å apart. There, at one mean-value k-point, away from Γ, VASP relaxed nine defect structures with PBEsol, and then, with r²SCAN, the best at each charge that the defect held. A relaxation stops, often at its first step in the second functional, once it is predicted to gain under 4 meV more in the first or 8 meV in the second, and that gain is counted. One that runs out of steps may have up to 50 meV left. The size correction (after Kumagai and Oba) uses a static permittivity of 5.8 to 7.5 by axis.", "The remaining notes are on the crystal's structure and ground state.", "The gap in r²SCAN is typically 20 to 30% too narrow, by our tests."], "caution": "Some of these results are doubtful; see the notes after them.", "structure": {"cell": {"a": 4.789, "b": 5.369, "c": 6.956, "beta": 110.13}, "sites": [["K", "2e", 0.1412, 0.25, 0.2529], ["Ge", "2e", 0.3817, 0.25, 0.8195], ["H", "2e", 0.7221, 0.25, 0.8363], ["H", "4f", 0.3018, 0.0346, 0.649]], "relaxed_in": "r²SCAN", "starting_structure": "a calculated one, made by putting other elements into a structure from the Materials Project or the Crystallography Open Database and relaxing it with the learned potential PET-OMat"}, "values": {"host_band_gap_eV": 3.11, "stable_charges": [1, 0, -1], "transition_levels": [{"charges": "+1/0", "above_valence_band_eV": 1.94, "below_conduction_band_eV": 1.18}, {"charges": "0/-1", "above_valence_band_eV": 2.12, "below_conduction_band_eV": 0.99}], "formation_energy_with_fermi_level_at_valence_band_top_eV": {"+1": -0.57, "0": 1.36, "-1": 3.49}, "formation_energy_with_fermi_level_in_mid_gap_eV": 0.98, "growth_for_these_energies": {"chemical_potentials_from_elements_at_0_K_eV": {"Al": -0.82, "Ge": 0.0}, "in_equilibrium_with": ["elemental Ge", "solid K₂AlH₅ (structure by analogy)", "solid KGeH (structure by analogy)"]}, "unpaired_electrons": {"+1": 0, "0": 1, "-1": 0}, "capture_of_a_carrier": {"charge_before": -1, "captures": "hole", "zero_phonon_line_eV": 2.12, "relaxation_energy_eV": 0.72, "mean_phonon_energy_meV": 105, "huang_rhys_factor": null, "classical_barrier_to_nonradiative_capture_eV": 0.68, "emission_peak_if_radiative_eV": 1.4, "emission_width_at_300_K_eV": 0.66}}, "ground_state": {"method": "r²SCAN", "program": "our DFT code", "energy_above_hull_meV_per_atom": 0, "magnetic_order": "none"}, "notes_on_the_results": {"notes": ["Aligned by the mean electrostatic potential, HSE06's valence-band top lies 0.22 eV below r²SCAN's, and its conduction-band bottom 0.28 eV above r²SCAN's, whose gap is 2.61 eV with the supercell's settings. Unless it is said below, a deep level stays put while those edges move, so its depth changes by that edge's shift.", "At a charge of −1, it has 3 H at 1.70 Å, where Ge had 3 H at 1.60 Å. At a charge of 0, with one unpaired electron and 50% of the atoms' spin on one Al, it has 3 H at 1.63 Å, where Ge had 3 H at 1.60 Å, and lies 0.3 Å off the site. At a charge of +1, it has 3 H at 1.60 to 1.62 Å, where Ge had 3 H at 1.60 Å, and lies 0.5 Å off the site, and 2 H atoms have moved 1.6 to 1.8 Å off their sites.", "By these energies the crystal can't form from H₂ at 1000 K and 1 bar (−0.71 eV for H), so the growth that needs the least of that gas is taken, whether or not it is the best.", "At a charge of −1 the defect can capture a hole from the valence-band top, which frees 2.12 eV. The atoms then move, by 3.0 amu^½ Å in mass-weighted distance, and give 0.72 eV to phonons, so the emission peaks at 1.40 eV. Of that relaxation, 0.29 eV is the correction for the cell's size, mostly for the ions' polarisation beyond it. The motion and its forces are only those within the cell. By the forces that set off that motion, the phonons' mean energy is 105 meV, and so the Huang–Rhys factor is 6.9. That makes the band 0.65 eV wide at half its height in the cold, and 0.66 eV at 300 K. The two states' parabolas cross 0.68 eV up, which is the classical barrier to capture without light. Any error in HSE06's gap passes into these energies. Stiff modes rule the phonons' mean energy, and far softer ones the atoms' motion, so that Huang–Rhys factor can't be trusted. The hole is taken from its band's edge, though by this method it first traps itself in this crystal, by 0.57 eV, which would lower the zero-phonon line by as much. In our tests in GaN, this method's emission peaks were 0.15 to 0.9 eV too low.", "At a charge of −1 at least one starting structure didn't settle, or rearranged the whole cell, and is left out.", "With the Fermi level less than 0.57 eV above the valence-band top its energy is below zero, so it would form until it had pushed the Fermi level back.", "The charge 0 is stable by only 0.09 eV, which is within this method's error, so it may not be stable at all. Only the nearest neighbours are listed, so longer bonds may be left out. HSE06 often makes so wide a gap too narrow, by a few tenths of an eV or, in the widest, by over 2 eV, so levels may lie further from one edge or both than is given, and one just inside the true gap may be missed. The edges' error also passes into the formation energies of charged states, and of those with a shallow or localised carrier.", "Another form of this crystal is 3 meV per atom lower, so this one may be unstable to a distortion that this supercell can't hold."], "on_the_method": {"known_error": "Twenty donors' levels were 0.15 eV from measured ones on average, but the seven deeper than 0.1 eV were 0.4 off and the worst 1.4; formation energies were 0.5 eV off for Schottky and Frenkel pairs, nearly all in halides, and a like calculation of neutral oxygen vacancies was 0.8 eV off."}}, "run_times": {"this_property": ["Our DFT code, r²SCAN single point, 2 runs (10 atoms): 7 s (60 k-points) and 13 s (216 k-points) on 4 vCPUs (Intel Xeon).", "Our DFT code, HSE06 single point (10 atoms, 60 k-points): 35 s on 16 vCPUs (Intel Xeon).", "Our DFT code, r²SCAN single point with band energies (10 atoms, 126 k-points, bands at 4 k-points): 11 s on 4 vCPUs (Intel Xeon).", "Our DFT code, r²SCAN DFPT Γ-point phonons, permittivity and Born charges with their ground state (10 atoms, 90 k-points, further k-points of its own for the field's response): 31 s on 16 vCPUs (Intel Xeon).", "pydefect, finite-size charge corrections, 9 runs: 2 to 3 s each on 4 vCPUs (Intel Xeon), summing to 19 s.", "Its runs, timed or not, include those on the perfect crystal, and any on an element, but not those behind its hull of competing phases."]}}